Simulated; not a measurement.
{"formula": "Hf4C3N", "space_group": "R-3m", "property": "plasma frequency and Fermi velocity", "method": {"name": "r²SCAN", "program": "The DFT code and BoltzTraP2 26.3.1", "known_error": "In our tests on 28 metals, its plasma frequencies missed the measured ones by 13% in the median and were mostly too high, most of all in the magnets Fe and FeSn, at 1.7 and 2.6 times the measured."}, "notes": ["BoltzTraP2 interpolated the bands from 515 irreducible k-points. The sums over the Fermi surface are at 300 K, without spin–orbit coupling. The plasma frequency is Drude's, unscreened. All electrons are taken to have one mean free path λ, which isn't calculated. Correlations that make electrons heavier are left out."], "values": {"plasma_frequency_eV": 4.72, "rms_fermi_velocity_1e5_m_per_s": 8.55, "resistivity_times_mean_free_path_1e-16_ohm_m2": 19.9, "lowest_plasma_frequency_eV": 3.59, "highest_plasma_frequency_eV": 5.19, "resistivity_times_mean_free_path_along_best_axis_1e-16_ohm_m2": 16.8, "resistivity_times_mean_free_path_along_worst_axis_1e-16_ohm_m2": 32.0}, "structure": {"cell": {"a": 3.266, "c": 31.946}, "sites": [["Hf", "6c", 0, 0, 0.1238], ["Hf", "6c", 0, 0, 0.3745], ["C", "3a", 0, 0, 0], ["C", "6c", 0, 0, 0.2482], ["N", "3b", 0, 0, 0.5]], "relaxed_in": "r²SCAN", "starting_structure": "a calculated one from the Materials Project"}, "ground_state": {"method": "r²SCAN", "program": "dft", "energy_above_hull_meV_per_atom": 8, "magnetic_order": "none"}, "notes_on_the_results": {"notes": ["The plasma frequency is 5.19 eV in the ab plane and 3.59 along c, with a root mean square of 4.72.", "The resistivity times λ is 16.8 × 10⁻¹⁶ Ω m² in the ab plane and 32.0 along c, with a harmonic mean of 19.9."]}, "run_times": {"this_property": ["r²SCAN single point with band energies, 2 runs (8 atoms, 432 k-points): 13 s (bands at 88 k-points) and 17 s (bands at 198 k-points) on 4 vCPUs (AMD EPYC).", "r²SCAN single point with band energies, 3 runs (8 atoms, 432 k-points): from 8 s to 11 s (both of those: bands at 320 k-points) on 16 vCPUs (AMD EPYC), summing to 30 s.", "BoltzTraP2, band interpolation and Boltzmann transport, 3 runs (8 atoms, 4 bands): from 8 s (515 irreducible k-points) to 9 s (198 irreducible k-points) on 4 vCPUs (AMD EPYC), summing to 26 s.", "Together these used 12 vCPU-minutes."]}}